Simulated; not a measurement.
{"formula": "RbNaTlSe2", "space_group": "C2/m", "property": "relaxed structure and formation energy", "method": {"name": "r²SCAN+rVV10", "program": "our DFT code"}, "notes": ["A learned potential took the relaxation's first steps, and DFT finished it. No distortion of lower symmetry was looked for, except any that an order of spins or orbitals brings, so the crystal may be unstable against one.", "The values with spin–orbit coupling rest on a further run, with no atom moved. All the others leave it out. In our tests on six compounds, our DFT code and VASP differed by 0.01 eV per atom on average in the coupling's effect on the formation energy.", "The hull is built from a list of measured and predicted phases of these elements, in the same method. Most of those were relaxed by a learned potential and then loosely by DFT, which in a few left the potential's cell as it was.", "Without spin–orbit coupling, which lowers free atoms of Tl, Pb, Bi and Po, the cohesive energy is too high.", "The states at the Fermi level are averaged over about 0.1 eV.", "A label such as Se1 counts that element's sites, in the structure's order.", "The formation energy is relative to bcc Rb, bcc Na, hcp Tl and trigonal Se.", "Our list of phases has no other structure of this formula, so none was compared."], "structure": {"cell": {"a": 13.862, "b": 5.323, "c": 9.433, "beta": 102.83}, "sites": [["Rb", "4i", 0.1583, 0, 0.1783], ["Na", "4i", 0.1568, 0, 0.5462], ["Tl", "4i", 0.4386, 0, 0.2811], ["Se", "4i", 0.0997, 0, 0.8118], ["Se", "4i", 0.3665, 0, 0.5614]], "relaxed_in": "r²SCAN+rVV10", "before_relaxation": {"source": "a calculated one from the Alexandria database", "space_group": "C2/m", "cell": {"a": 14.404, "b": 5.345, "c": 9.633, "beta": 101.51}, "sites": [["Rb", "4i", 0.1506, 0, 0.1717], ["Na", "4i", 0.1635, 0, 0.5498], ["Tl", "4i", 0.4395, 0, 0.288], ["Se", "4i", 0.0981, 0, 0.8084], ["Se", "4i", 0.368, 0, 0.5674]]}}, "values": {"formation_energy_eV_per_atom": -0.909, "energy_above_hull_meV_per_atom": 70, "cohesive_energy_eV_per_atom": 2.85, "band_gap_eV": 0.0, "states_at_fermi_level_per_eV_per_atom": 0.1, "unenhanced_sommerfeld_coefficient_mJ_per_K2_per_mol_of_atoms": 0.23, "density_g_per_cm3": 4.61, "volume_Å3_per_atom": 33.93, "magnetic_order": "none", "formation_energy_with_spin_orbit_eV_per_atom": -0.899, "band_gap_with_spin_orbit_eV": 0.0, "states_at_fermi_level_with_spin_orbit_per_eV_per_atom": 0.1, "dimensions_of_bonding": 3, "is_polar": false, "nearest_neighbours_Å": {"Tl–Se": 2.78, "Na–Se": 2.79, "Rb–Se": 3.37}, "neighbours": {"Rb": "7 Se at 3.37 to 4.27 Å, 3 Na (1 at 3.48 and 2 at 4.18 Å) and 1 Tl at 3.79 Å", "Na": "4 Se (1 at 2.79, 2 at 2.84 and 1 at 2.88 Å) [NaSe₄, with angles of 93, 107, 116 and 139°]", "Tl": "4 Se (1 at 2.78, 2 at 2.82 and 1 at 3.03 Å) [TlSe₄, with angles of 90, 101, 105 and 142°]", "Se1": "1 Na at 2.79 Å, 2 Tl at 2.82 Å and 4 Rb (1 at 3.37, 1 at 3.60 and 2 at 4.27 Å)", "Se2": "2 Tl at 2.78 and 3.03 Å, 3 Na (2 at 2.84 and 1 at 2.88 Å) and 2 Rb at 3.69 Å"}, "shortest_distances_of_other_pairs_Å": {"Na–Tl": 3.53, "Na–Na": 3.94}, "lowest_mixture_of_other_formulas": [{"formula": "Rb3TlSe3", "space_group": "P2_1/c", "share_of_atoms": 0.35, "formation_energy_eV_per_atom": -1.076, "structure_is_from": "Alexandria"}, {"formula": "Na2Se", "space_group": "Fm-3m", "share_of_atoms": 0.3, "formation_energy_eV_per_atom": -1.253, "structure_is_from": "the Materials Project"}, {"formula": "RbTlSe2", "space_group": "I4/mcm", "share_of_atoms": 0.2, "formation_energy_eV_per_atom": -0.816, "structure_is_by_analogy": true}, {"formula": "Tl2Se", "space_group": "P3", "share_of_atoms": 0.15, "formation_energy_eV_per_atom": -0.424, "structure_is_by_analogy": true}], "energy_above_that_mixture_meV_per_atom": 70}, "notes_on_the_results": {"notes": ["Through its 4 Se, Na shares edges with 2 Na and 2 Tl, and corners with 2 Na (Na–Se–Na 139°) and 4 Tl. Through its 4 Se, Tl shares edges with 2 Na and 1 Tl, and corners with 4 Na and 2 Tl (Tl–Se–Tl 142°). That count leaves out Rb.", "No moments survive from a start with parallel spins."], "on_the_method": {"known_error": "On compounds with a large volume per atom in our tests, it missed measured formation enthalpies by 0.06 eV per atom and volumes by 1.7% on average. Its competing phases and elements may have used any of our builds. Put on one zero, their energies agreed within 0.13 meV per atom in nine of ten, but about one magnetic run in fifty ended in another state."}}, "run_times": {"relaxation_and_ground_state": ["The learned potential PET-MAD, first guess at the structure, which DFT may not use (10 atoms): 16 s on 4 vCPUs (AMD EPYC).", "Our DFT code, r²SCAN+rVV10 single point, 2 runs (10 atoms): 27 s (108 k-points, light settings) and 49 s (30 k-points, spin-polarised) on 4 vCPUs (Intel Xeon).", "Our DFT code, r²SCAN+rVV10 single point, 2 runs (10 atoms): 9 s (108 k-points, spin-polarised, light settings) and 20 s (288 k-points) on 16 vCPUs (Intel Xeon).", "Our DFT code, r²SCAN+rVV10 relaxation, 2 runs (10 atoms, 5 steps): 22 s (120 k-points) and 31 s (288 k-points) on 16 vCPUs (Intel Xeon).", "Our DFT code, r²SCAN+rVV10 single point with band energies (10 atoms, 162 k-points, bands at 236 k-points): 38 s on 16 vCPUs (Intel Xeon).", "Our DFT code, r²SCAN+rVV10 single point with density of states (10 atoms, 60 k-points, 480-point k-mesh for the density of states): 19 s on 16 vCPUs (Intel Xeon).", "Our DFT code, r²SCAN+rVV10+SOC single point with density of states (10 atoms, 60 k-points, 480-point k-mesh for the density of states): 65 s on 16 vCPUs (Intel Xeon).", "Together these used 61 vCPU-minutes."]}}